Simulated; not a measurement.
{"step": "CH3CH(CH3)NCH2* → CH3CH(CH3)NCH* + H*", "face": "Ni(111)", "about": "Part of a network of reactions for the thermal atomic layer deposition of Ni on itself. The slab was cut from the crystal at rev-vdW-DF2's lattice (a = 3.497 Å), and is 6.1 Å thick, with its lowest 50% of atoms held. It's a magnet in rev-vdW-DF2, with up to 0.7 μB on an atom, and the learned potentials that proposed its structures take no spin. In rev-vdW-DF2's tests of this slab with Cl, CO and an adatom, a finer k-mesh than the energies' moved an energy of adsorption by up to 0.01 eV (0.8%), a wider cell (where the site was the same) by 0.007 eV (0.4%), and more held layers by 0.01 eV (0.6%), where the percentages are of those energies' mean size. r²SCAN+rVV10 makes the clean slab a stronger magnet than rev-vdW-DF2 does (0.81 μB an atom against 0.65), and can stand apart on it: counted from CH₄ and H₂, it puts a C atom 0.48 eV higher, against at most 0.13 on the pure metals without spin.", "method": "Plane-wave PAW DFT in our DFT code. rev-vdW-DF2 made the structures and vibrations, from starts that learned potentials proposed, and r²SCAN+rVV10, optB88-vdW and RPBE are single points on those structures. optB88-vdW is close kin to rev-vdW-DF2, so their agreement shows little, and RPBE has no dispersion, so it binds large fragments too weakly. A star marks what is adsorbed. Each fragment is alone in its cell on a clean face, where a film that grows is crowded and rough. Energies are electronic, with no zero-point energy unless they say so. The slab is Ni64, with its lowest 32 atoms held, in a cell of 0.85 nm² by 25 Å, with a dipole correction. Its k-mesh is 2×2 shifted for structures and 3×3 shifted for energies, which are extrapolated from a Gaussian smearing of 0.2 eV. Each energy had a search for lower electronic states. rev-vdW-DF2's also tested for a magnet, and the other methods have spin only where it found one. Wavenumbers are with the slab held still, so by the reduced mass the stretch of a bond to one of its atoms is too low, by up to about half where that atom is much the lighter. Reactants and products are each at their lowest found, and apart, from runs that aren't among those timed here. Free molecules and solids were relaxed in rev-vdW-DF2 too, in cells and meshes of their own, and each method has one cutoff for them and the slab. Atoms count as bonded within 1.22 times the sum of their covalent radii plus 0.1 Å, and hollows of different stacking aren't told apart.", "search": "The learned potential PET-MAD began 18 scans and 40 guesses with the bonds half made, and refined the lowest, which it also tried at 24 other places. Another learned potential climbed from 32 copies of the lowest tops. DFT tried 3 of the lowest paths, and a lower one may exist. Moves between sites and conformers are taken to be faster than the step. One calculator jumped between all these structures, which is the likely cause of any warning on its trajectory's energy.", "known_errors": ["Against 15 barriers of small molecules on Ru, Rh, Ir and NiAl, derived from measurements (three are those of functionals that match molecular beams, one of them RPBE), the mean absolute error was 0.41 eV (46% of the mean size) in rev-vdW-DF2, 0.50 (55%) in r²SCAN+rVV10, 0.35 (39%) in optB88-vdW and 0.16 (18%) in RPBE. On average rev-vdW-DF2 put the 7 from the gas 0.56 eV (77%) too low, the 5 splittings on the surface 0.29 eV (31%) too low and the 3 recombinations 0.28 eV (22%) too high. In rev-vdW-DF2, 29 differences between them of over 0.2 eV (0.87 on average) were 58% off, and 86% had the right sign. So rev-vdW-DF2 missed our pass mark (0.2 eV and 25%, with differences under 50% off and 85% right in sign). RPBE met it. Trends between faces are barely tested. No measured case had a halogen, a precursor or a large ligand, or was on Mo or a silicide.", "A random 162 steps were searched again on PET-MAD alone, about three times as hard and from another seed. In rev-vdW-DF2 its top was over 0.1 eV lower (about 14% of a typical barrier) in 24, and that much higher in 11. Only 10 of the lower ones were converged saddles that lead to the products, and those were at most 0.5 eV lower.", "As a test of the program alone, VASP made r²SCAN+rVV10 single points on the same structures for 1099 steps of smaller fragments without spin. Its barriers differed from our DFT code's by a mean 0.004 eV (0.6% of their mean size), and by at most 0.03."], "outcome": "The top is a saddle that was converged on DFT's forces, with a negative curvature along its mode. DFT relaxations from its two sides gave the structures before and after it. Those could stop at 0.05 eV/Å, so either may be a shelf and no true minimum.", "top_above_the_reactants_eV": {"rev-vdW-DF2": 0.23, "r²SCAN+rVV10": 0.16, "optB88-vdW": 0.32, "RPBE": 0.27, "range": "0.16 eV, 65% of their mean size (0.16 eV without RPBE)"}, "top_above_the_free_molecule_eV": {"rev-vdW-DF2": -1.25, "r²SCAN+rVV10": -1.51, "optB88-vdW": -1.17, "RPBE": 0.16, "range": "1.67 eV, 163% of their mean size (0.34 eV without RPBE)", "signs": "differ, but only by RPBE's"}, "reaction_energy_eV": {"rev-vdW-DF2": -0.47, "r²SCAN+rVV10": -0.5, "optB88-vdW": -0.4, "RPBE": -0.42, "range": "0.10 eV, 22% of their mean size (0.10 eV without RPBE)", "signs": "agree"}, "rates": {"about": "By transition-state theory, at kT/h over the highest in free energy of the top and the two sides, with no tunnelling, diffusion or count of equivalent paths. Where two fragments meet, a constant is per site, and is to be multiplied by both coverages. The adsorbate's atoms vibrate harmonically on a rigid slab, with imaginary modes and those under 50 cm⁻¹ raised to that, which understates the entropy of what is loosely bound.", "°C": [200, 300, 400], "forward": {"rev-vdW-DF2_zero_point_change_to_the_top_eV": -0.12, "rev-vdW-DF2_prefactor_over_the_top_at_300_°C_per_s": "9.5e+12", "log10_rate_constant_per_s": {"rev-vdW-DF2": [11.8, 12.0, 12.2], "r²SCAN+rVV10": [12.4, 12.6, 12.7], "optB88-vdW": [10.7, 11.2, 11.5], "RPBE": [11.3, 11.6, 11.9], "range": [1.7, 1.4, 1.2], "range_without_RPBE": [1.7, 1.4, 1.2]}}, "backward": {"rev-vdW-DF2_zero_point_change_to_the_top_eV": -0.02, "rev-vdW-DF2_prefactor_over_the_top_at_300_°C_per_s": "9.7e+12", "log10_rate_constant_per_s": {"rev-vdW-DF2": [5.7, 7.0, 7.9], "r²SCAN+rVV10": [6.1, 7.3, 8.2], "optB88-vdW": [5.5, 6.8, 7.8], "RPBE": [5.7, 7.0, 8.0], "range": [0.6, 0.5, 0.4], "range_without_RPBE": [0.6, 0.5, 0.4]}}, "from_the_gas": {"about": "Of an ideal gas that is trapped at every collision, and then either leaves or takes this step, on 15 sites a nm².", "collisions_per_site_and_s_at_10_Pa": [9600.0, 8700.0, 8000.0], "log10_chance_per_collision": {"rev-vdW-DF2": [0.0, 0.0, 0.0], "r²SCAN+rVV10": [0.0, 0.0, 0.0], "optB88-vdW": [0.0, 0.0, 0.0], "RPBE": [-6.0, -5.8, -5.6], "range": [6.0, 5.8, 5.6], "range_without_RPBE": [0.0, 0.0, 0.0]}}}, "in_rev-vdW-DF2": {"apart": {"CH3CH(CH3)NCH2*": "C to 1 Ni; N to 2 Ni", "CH3CH(CH3)NCH*": "C to 2 Ni; N to 2 Ni", "H*": "H to 3 Ni"}, "along_the_path": {"before": {"eV_against_the_top_on_the_structures_mesh": -0.22, "parting_C1–H2_Å": 1.16, "bonded": "C to 2 Ni; H to 1 Ni; N to 2 Ni"}, "top": {"eV_against_the_top_on_the_structures_mesh": 0.0, "parting_C1–H2_Å": 1.56, "bonded": "C to 2 Ni; H to 1 Ni; N to 2 Ni"}, "after": {"eV_against_the_top_on_the_structures_mesh": -0.63, "parting_C1–H2_Å": 2.65, "bonded": "C to 2 Ni; H to 3 Ni; N to 2 Ni"}}, "at_the_top": {"bonds_to_the_slab_Å": {"C1–Ni(s)": [1.89, 2.04], "H2–Ni(s)": [1.51], "N4–Ni(s)": [1.93, 1.99]}, "own_bonds_Å": {"C1–N4": 1.36, "N4–C5": 1.49, "C5–C7": 1.53, "C5–C11": 1.52}, "bader_charge_e": -0.42, "bader_charges_e": {"C1": 0.21, "N4": -1.05, "C5": 0.32, "C7": 0.02, "C11": 0.02}, "work_function_eV": {"clean": 5.33, "with_it": 4.21}, "d_band_centre_of_the_bonded_atoms_when_clean_eV": -1.46, "moment_of_the_cell_μB": {"clean": 41.45, "with_it": 40.39}, "largest_move_of_a_slab_atom_Å": 0.13, "wavenumbers_cm-1": "850i 58 75 95 185 207 226 232 262 289 387 465 525 566 657 790 872 903 921 925 1072 1107 1145 1185 1227 1291 1344 1346 1364 1426 1430 1443 1450 1804 2874 2932 2937 2993 3001 3003 3014 3018", "structure_Å": "C1 0.00 0.00 1.57; H2 -1.53 0.30 1.46; H3 0.02 -0.68 2.44; N4 0.75 1.14 1.60; C5 1.50 1.59 2.80; H6 2.25 2.30 2.41; C7 0.53 2.35 3.71; H8 1.08 2.78 4.56; H9 0.05 3.17 3.15; H10 -0.25 1.68 4.09; C11 2.22 0.45 3.52; H12 2.86 -0.11 2.81; H13 2.86 0.87 4.30; H14 1.52 -0.25 4.00; Ni(s) -1.11 -0.04 0.05; Ni(s) 1.44 -0.01 0.13; Ni(s) 0.21 2.20 0.08"}}, "notes": ["No barrier was sought between the gas and its adsorbed state."], "run_times": ["a search for a fragment's poses with the learned potential PET-MAD (78 atoms): 658 s on 16 vCPUs (AMD EPYC).", "a search for a step's saddles with the learned potential PET-MAD (78 atoms): 954 s on 16 vCPUs (AMD EPYC).", "rev-vdW-DF2 search for a saddle and its ends in our DFT code, with the learned potential PET-MAD choosing the steps (78 atoms): 2,283 s on 16 vCPUs (Intel Xeon).", "rev-vdW-DF2 relaxation of a slab in our DFT code (64 atoms): 78 s on 16 vCPUs (AMD EPYC).", "rev-vdW-DF2 single point on a slab in our DFT code, with a search for lower electronic states, 3 runs (64 to 78 atoms): 123 to 282 s each on 16 vCPUs (AMD EPYC, Intel Xeon).", "r²SCAN+rVV10 single point on a slab in our DFT code, with a search for lower electronic states, 2 runs (64 to 78 atoms): 433 to 859 s each on 16 vCPUs (AMD EPYC).", "optB88-vdW single point on a slab in our DFT code, with a search for lower electronic states, 2 runs (64 to 78 atoms): 151 to 463 s each on 16 vCPUs (AMD EPYC, Intel Xeon).", "RPBE single point on a slab in our DFT code, with a search for lower electronic states, 2 runs (64 to 78 atoms): 165 to 187 s each on 16 vCPUs (AMD EPYC, Intel Xeon).", "searches for saddles and their ends with a learned potential, and not DFT (78 atoms): 21 s on one shared H100.", "rev-vdW-DF2 force constants of an adsorbate by finite differences in our DFT code, 3 runs (78 atoms): 777 to 1,227 s each on 16 vCPUs (AMD EPYC, Intel Xeon)."]}